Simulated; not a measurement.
{"formula": "CH7F5N6O2S", "space_group": "P-1", "property": "band gap under pressure", "method": {"name": "r²SCAN+rVV10, from cells of slightly less and more volume with the shape and atoms relaxed, at 0 K", "program": "dft", "known_error": "In our tests of r²SCAN on nine mostly stiff crystals without moments, the gap's dE/d ln V was on average 1.0 eV from the measured one and its dE/dP 7 meV per GPa, though a soft crystal's error per GPa can be many times that."}, "notes": ["Its molecules, chains or layers are only weakly bound to one another, so the modulus, and any slope per GPa, is rough.", "The remaining notes are on the crystal's structure and ground state.", "In a crystal of molecules, the gap in r²SCAN+rVV10 was typically 35 to 45% narrower than by G₀W₀ in our tests."], "values": {"gap_slope_with_pressure_meV_per_GPa": -168, "gap_slope_with_log_volume_eV": 2.82, "least_direct_gap_slope_with_log_volume_eV": 2.7, "hydrostatic_bulk_modulus_GPa": 16.7}, "structure": {"cell": {"a": 6.818, "b": 7.579, "c": 8.347, "alpha": 94.46, "beta": 106.92, "gamma": 96.51}, "sites": [["C", "2i", 0.1637, 0.3629, 0.0524], ["H", "2i", 0.0423, 0.8143, 0.8895], ["H", "2i", 0.0501, 0.8344, 0.1005], ["H", "2i", 0.1581, 0.3793, 0.8096], ["H", "2i", 0.1955, 0.393, 0.3066], ["H", "2i", 0.329, 0.5434, 0.965], ["H", "2i", 0.3464, 0.6916, 0.3059], ["H", "2i", 0.5292, 0.5647, 0.3181], ["O", "2i", 0.0707, 0.7551, 0.3767], ["O", "2i", 0.1592, 0.3681, 0.5178], ["N", "2i", 0.0122, 0.7255, 0.5013], ["N", "2i", 0.0236, 0.2158, 0.0201], ["N", "2i", 0.1152, 0.7855, 0.6592], ["N", "2i", 0.2299, 0.428, 0.932], ["N", "2i", 0.2414, 0.4415, 0.2103], ["N", "2i", 0.3922, 0.5922, 0.2428], ["S", "2i", 0.3587, 0.897, 0.708], ["F", "2i", 0.3027, 0.0379, 0.8344], ["F", "2i", 0.3123, 0.0284, 0.566], ["F", "2i", 0.4285, 0.7771, 0.8602], ["F", "2i", 0.4373, 0.7608, 0.5913], ["F", "2i", 0.408, 0.9998, 0.2276]], "relaxed_in": "r²SCAN+rVV10", "starting_structure": "a measured one from the Crystallography Open Database"}, "ground_state": {"method": "r²SCAN+rVV10", "program": "dft", "energy_above_hull_meV_per_atom": 402, "band_gap_eV": 3.93, "magnetic_order": "none"}, "notes_on_the_results": {"notes": ["With 2% less and more volume (steps of 0.02 in ln V), and the shape and atoms relaxed, the pressure changes by +0.36 and −0.31 GPa, which is a bulk modulus of 16.7 GPa. Each 1% of volume changes a by 0.40%, b by 0.56% and c by 0.10%, and the angles too.", "The r²SCAN+rVV10 gap changes by −60 meV when squeezed and by +53 meV when stretched, so dE/d ln V is 2.82 eV and dE/dP is −168.5 meV per GPa.", "The least direct gap changes by −57 meV when squeezed and by +51 meV when stretched, so its dE/d ln V is 2.70 eV and its dE/dP is −161.2 meV per GPa.", "The remaining notes are on the crystal's structure and ground state.", "Its volume ends 8% smaller and its cell's b ends 6% shorter than in the measured structure from which it began. The calculation leaves out thermal and zero-point expansion."]}, "run_times": {"this_property": ["r²SCAN+rVV10 relaxation in a fixed cell, 11 runs (44 atoms, 112 k-points): from 30 s (1 step) to 4.0 min (10 steps) on 16 vCPUs (Intel Xeon), summing to 21 min.", "r²SCAN+rVV10 single point with band energies, 3 runs (44 atoms, bands at 53 k-points): from 19 s to 33 s (both of those: 30 k-points) on 16 vCPUs (Intel Xeon), summing to 73 s.", "Together these used 5.9 vCPU-hours."]}}